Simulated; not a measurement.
{"formula": "CaFeP4O12", "space_group": "C2/c", "property": "Bader charges", "method": {"name": "r²SCAN+U (U = 2.5 eV on Fe), with Bader's analysis of the density", "program": "our DFT code", "known_error": "In our tests on over 100 crystals, our DFT code's and VASP's mean charges of an element differed by 0.01 e in the median, and by about 0.3 e at most, in perchlorates, where our DFT code's match a calculation with all the electrons."}, "notes": ["Sites are numbered by element in the order of the structure's list, and are given only where an element's atoms differ by 0.05 e or more.", "A Bader charge is not an oxidation state: in a salt it's usually smaller, and in an alloy it also counts how the atoms share the space.", "Our own script averages the atoms' charges, and gives any maximum of the density on a bond between two like atoms of a non-metal or metalloid to those atoms.", "The remaining notes are on the crystal's structure and ground state.", "In our tests on oxides, the gap in r²SCAN with a U missed measured ones by 0.5 eV on average, and was about as often too wide as too narrow.", "r²SCAN+U can choose the wrong magnetic order, or give one to a crystal that really has none."], "structure": {"cell": {"a": 12.355, "b": 8.741, "c": 9.964, "beta": 119.43}, "sites": [["Ca", "4e", 0, 0.549, 0.25], ["Fe", "4c", 0.25, 0.25, 0], ["P", "8f", 0.0043, 0.2208, 0.472], ["P", "8f", 0.1912, 0.0021, 0.6982], ["O", "8f", 0.0402, 0.3595, 0.4198], ["O", "8f", 0.0522, 0.2392, 0.9252], ["O", "8f", 0.0871, 0.1198, 0.1756], ["O", "8f", 0.1233, 0.1119, 0.5523], ["O", "8f", 0.2098, 0.4214, 0.8209], ["O", "8f", 0.2294, 0.0854, 0.8438]], "relaxed_in": "r²SCAN+U (U = 2.5 eV on Fe)", "starting_structure": "a calculated one from the Materials Project"}, "values": {"mean_charges_e": {"Ca": 1.68, "Fe": 1.58, "P": 3.89, "O": -1.57}, "charges_of_unlike_sites_e": {"O1": -1.54, "O2": -1.56, "O3": -1.6, "O4": -1.61, "O5": -1.55, "O6": -1.54}, "mean_basin_volumes_Å3": {"Ca": 11.8, "Fe": 9.6, "P": 2.9, "O": 16.4}}, "ground_state": {"method": "r²SCAN+U", "program": "our DFT code", "energy_above_hull_meV_per_atom": 0, "magnetic_order": "antiferromagnetic"}, "run_times": {"this_property": ["Our DFT code, r²SCAN+U single point with Bader charges (36 atoms, 84 k-points, spin-polarised): 2.1 min on 16 vCPUs (AMD EPYC)."]}}